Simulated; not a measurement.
{"film": "amorphous In–Ga oxide (In:Ga = 1:1)", "defect": "one added H", "series": "Added H atoms in amorphous In–Ga oxide (In:Ga = 1:1), from site to site", "method": "Plane-wave PAW DFT in our DFT code, at the one k-point (¼, ¼, ¼) and at the film's own fixed lattice. r²SCAN found the structures, with the middle of a smooth cutoff at 330 eV in the searches and then at 540 eV. HSE06, DD-PBE0 and HISS are single points at those structures, at 510 eV. DD-PBE0 has 1/ε∞ = 0.275 of exact exchange, by the film's calculated ε∞, and HISS is a double range-separated hybrid. An even number of electrons was relaxed without spin, and then tested for a lower magnetic state in r²SCAN, but in the hybrids only at saddles with a narrow gap. \"HSE06, relaxed\" is no single point, but has each structure converged again in HSE06. At each charge DFT relaxed starting structures about the site, and for a full shell that stayed there a learned potential proposed more. The lowest form at the site was taken, which needn't be the lowest in the cell. Where hops were searched, it then settled, step by step, into any lower minimum that it reaches with its electrons kept, either over less than 0.2 eV or, if that minimum is no hop away, by a way no higher than its lowest hop. Values are for the settled form unless they say otherwise. H was searched throughout one sphere, of radius 3.5 Å about an O, so its forms lie at different places. At +1 it's a hydroxyl. At −1 it was searched as H⁻ on metal, and separately as a hydroxyl beside two electrons that metals trap within 4.2 Å of the H, and a level takes the lower of those in each method unless it says otherwise. That second search mostly began by drawing two metals together as the O between them made way. It had no learned potential, hops or settling, so how fast its form arises is unknown, and charge 0 wasn't started from it. A formation energy has the Fermi level at the conduction edge, counts O from ½O₂ and H from ½H₂ at rest, and has Kumagai and Oba's correction for a charge's images. A level (q/q′) is the Fermi level at which those charges tie. Levels are counted from the same method's conduction edge in the perfect cell, with its atoms at rest, so a negative one is in the gap and a positive one in the band. That edge is at Γ, from a 2×2×2 mesh. Electrons that spread over more than a quarter of the atoms are the band's, and give no value. Atoms' shares and charges, lengths and harmonic wavenumbers are r²SCAN's. A free energy adds the ideal gas and three modes for each atom that comes or goes, and no other change in the film's vibrations or edges. To see whether the glass itself had relaxed, each full shell's form was undone, with any missing O put back in the best of up to 25 holes. A form one hop away wasn't, and may include such a gain. It's the end of one of the lowest few hops, and others may end lower. In, Ga and Zn count as bonded to O within 2.65, 2.35 and 2.5 Å, and to H within 2.45, 2.2 and 2.25. A bond to O is broken or made if it passes that by 0.15 Å on both sides. Coordinates are in Å from the O, the vacant site, the H or the middle of two H.", "film's_making": "The film is modelled by 8 cubic, periodic and stoichiometric cells of 180 atoms, with no surface and no hydrogen of their own. A learned potential cooled each from a melt, at 10 K/ps from 1,900 to 700 K, at no pressure. r²SCAN relaxed the cells to zero pressure, though a cube keeps a shear stress of about 1 GPa, and aged them: it put a vacancy (neutral, and +2) or a proton at each O, or a hydride beside each metal atom, relaxed, undid that and relaxed again, and kept any form that was over 0.04 eV lower with no O–O or metal–metal bond. A wider search can still find lower ones. A sputtered or ALD film isn't made so, and its structure may differ.", "known_errors": "At 34 sites r²SCAN's search was repeated with twice the effort and another seed. Of their 60 forms, 49 kept their energy within 0.05 eV. Seven came out lower, by up to 0.4 eV (about 30% of r²SCAN's gap), and four higher, by up to 0.75. Forms in five compositions were relaxed again in cells eight times as large, in r²SCAN at the lower cutoff and with no new search. Some bare vacancies then gave their electrons to the band, and fell by 0.4 to 1.5 eV (30% of r²SCAN's gap or more), so the small cell can hold forms that a film wouldn't. They were all three neutral ones whose filled level lay within 0.3 eV of the conduction edge, three of 13 from there to 0.7, and seven of nine at +1 within 0.6, but none of 13 deeper forms. With electrons kept at the defect, 39 levels moved by 0.05 eV (root mean square; 4% of that gap), and 81 formation energies by 0.06, but 20 others, in which more than five atoms move over 0.5 Å, by 0.18 (15%). At the same structures, 16 r²SCAN levels differed in VASP by 0.04 eV, and 40 formation energies by 0.07 (root mean squares; 3 and 5% of the gap). From each method's conduction edge, 29 levels lay on average 0.57 eV higher in r²SCAN than in the RPA with G₀W₀'s edge, and 0.40 higher in HSE06 (19 and 14% of G₀W₀'s gap). DD-PBE0's and HISS's differed from the RPA's by 2 and 5% of it (root mean squares), though their gaps are 17% wider. Those tests were made before the hydroxyl was searched at −1. With about twice the starts its energy stayed within 0.05 eV at 17 of 24 sites, fell at six, by up to 0.3 eV (about 25% of r²SCAN's gap), and rose at one, by 0.4. A site then also starts from the whole cell's other minima, which lowered about one in eight, by a median of 0.3 eV and up to 1.2. Others may be missed by as much. In cells eight times as large, 20 forms with two electrons trapped beside one H were relaxed again too. Five of the nine whose filled level lay over r²SCAN's conduction edge or within 0.3 eV of it gave them to the band, but none of 11 deeper ones. With their electrons kept, their levels moved by 0.05 eV (root mean square; 3% of r²SCAN's gap). With the hydroxyl, 13 r²SCAN levels differed in VASP by 0.02 eV (2% of the gap), and 11 lay on average 0.57 eV over the RPA's, HSE06's 0.36 over, DD-PBE0's 0.04 under and HISS's 0.06 over (19, 12, 1 and 2% of G₀W₀'s gap). The correction for images puts its whole charge at the H, which by a model of two point charges lowers its level by about 0.02 eV.", "lab_check": "We found no measured thermodynamic level or formation energy of this defect in an amorphous film, so those and their trends with composition are unchecked. r²SCAN and HSE06 make H a shallow donor in crystalline ZnO, In₂O₃ and β-Ga₂O₃, as H or muonium is observed to be, while DD-PBE0 and HISS put its (+1/−1) level 0.3 eV under β-Ga₂O₃'s conduction edge. In dense amorphous InGaZnO₄ each method makes the lowest H⁺ stabler than the lowest H⁻ up to the conduction edge, in all eight cells, and in HSE06 no neutral atom was stable at any of 58 sites, as measured carriers and muons imply. A hydroxyl beside two trapped electrons, which was searched after that check, is stabler than the cell's lowest H⁺ at the edge in one of them in DD-PBE0 and HISS, and in none in r²SCAN or HSE06. With no bar set, H⁻'s filled level there (at the 50 or so sites where it stood out from the valence band) was on average 27% shallower in HSE06 than a measured state that grows with H but may be OH's, and 3 to 6% deeper in HISS and DD-PBE0. Five of hydrogen's harmonic wavenumbers in crystalline ZnO and In₂O₃ were 5.3% from measured ones in r²SCAN (root mean square, with the stretches' anharmonicity taken out), which just misses our bar of 5%. HSE06's gap of amorphous InGaZnO₄ is 21% under measured ones, and DD-PBE0's and HISS's are 8 to 9% over.", "cell": {"atoms": "In36 Ga36 O108", "side_Å": 13.14, "film's_density_g/cm³": 6.02}, "site": "cell 1, site 163, an O that was chosen at random, apart from its cell's others", "cell's_gap_eV": {"r²SCAN": 1.6, "HSE06": 2.63, "DD-PBE0": 3.58, "HISS": 3.61, "HSE06, relaxed": 2.66}, "calculated_static_permittivity_in_the_correction": 12.9, "charges": [{"charge": "+1", "starting_structures": "58, of which 7 went to another place or bonding", "hydrogen_is": "a hydroxyl", "hydrogen": [{"nearest_O_Å": 0.98, "next_O_Å": 2.03, "between_those_O_Å": 2.9, "nearest_O's_metals": "In at 2.17 Å (5 O), In at 2.34 Å (6 O), In at 2.59 Å (7 O)", "Bader_charge_e": 0.61}], "from_the_chosen_site_Å": 2.15, "film's_change": {"furthest_move": "O by 0.43 Å", "bonds_broken": "1 In–O and 1 Ga–O", "bonds_made": "1 In–O"}, "atoms_within_3.5_Å_xyz": "H 0.00 0.00 0.00; O -0.80 0.07 0.56; O 1.77 -0.94 -0.31; O 0.83 1.37 -1.44; In 0.03 -0.60 2.63; In -1.22 2.09 1.21; In -2.52 0.05 -1.51; Ga 2.20 -0.11 -1.96; O -0.07 -2.50 1.58; O -1.87 -1.95 -1.22; In 2.89 0.46 0.82; In -2.17 -2.08 1.01; O 0.84 -0.97 -2.97; O -0.14 1.50 2.90; Ga 1.42 2.92 -0.55; O -2.62 1.99 -0.57; In 1.71 -2.84 0.48; O 2.13 -0.49 2.54; O 2.19 2.42 1.06; In -0.18 -2.65 -2.20; Ga -0.14 1.81 -2.95", "H's_wavenumbers_cm⁻¹": [3479, 976, 743], "formation_energy_eV": {"r²SCAN": -1.25, "HSE06": -1.08, "DD-PBE0": -0.7, "HISS": -0.77, "HSE06, relaxed": -1.04}, "of_which_the_images'_correction_in_r²SCAN_eV": 0.09, "to_add_for_a_free_energy_eV": {"for its H, against 0.05 bar of H₂": {"100 °C": 0.44}}}, {"charge": "0", "searched_without": "any start from the hydroxyl beside trapped electrons, which with one electron may be a form too, and the lowest", "starting_structures": "2, of which 2 gave electrons to the conduction band", "no_form": "r²SCAN found none here, and the hybrids weren't tried."}, {"charge": "−1", "searched_as": "H⁻ on metal", "starting_structures": "45, of which 12 went to another place or bonding and 14 gave electrons to the conduction band", "hydrogen_is": "H on metal", "hydrogen": [{"nearest_O_Å": 2.472, "its_metals": "Ga at 1.76 Å (4 O), In at 1.98 Å (4 O)", "Bader_charge_e": -0.48}], "from_the_chosen_site_Å": 3.43, "film's_change": {"furthest_move": "O by 1.38 Å", "move_over_0.5_Å": "6 O, 4 In and 2 Ga", "bonds_broken": "7 In–O and 2 Ga–O", "bonds_made": "5 In–O and 2 Ga–O"}, "atoms_within_3.5_Å_xyz": "H 0.00 0.00 0.00; Ga -0.78 -0.85 1.34; In 1.21 1.06 -1.15; O 1.05 -0.75 -2.11; O 0.16 0.30 2.50; O 0.50 -2.24 1.28; O -2.36 -1.14 0.41; In 1.38 -2.20 -0.66; O -1.99 1.81 -0.31; O 2.78 -0.61 0.37; O 0.73 2.78 -0.03; In 1.96 -0.68 2.33; O -0.13 1.85 -2.66; O -1.91 -0.64 -2.59; In -2.20 -2.25 -1.29; Ga -0.97 3.32 0.08", "H's_wavenumbers_cm⁻¹": [1472, 792, 749], "highest_filled_Kohn–Sham_level_with_over_8%_on_H,_where_near_or_over_the_valence_edge_eV": {"r²SCAN": -1.34, "HSE06": -2.19, "DD-PBE0": -3.09, "HISS": -3.0, "HSE06, relaxed": -2.27}, "formation_energy_eV": {"r²SCAN": 1.6, "HSE06": 1.38, "DD-PBE0": 0.95, "HISS": 0.92, "HSE06, relaxed": 1.3}, "of_which_the_images'_correction_in_r²SCAN_eV": 0.08}, {"charge": "−1", "searched_as": "a hydroxyl beside two trapped electrons", "starting_structures": "92, of which 55 gave electrons to the conduction band, 7 went to another place or bonding and 2 trapped their charge elsewhere in the film", "hydrogen_is": "a hydroxyl", "hydrogen": [{"nearest_O_Å": 0.979, "next_O_Å": 1.97, "between_those_O_Å": 2.83, "nearest_O's_metals": "In at 2.13 Å (5 O), In at 2.26 Å (6 O), In at 2.56 Å (6 O)", "Bader_charge_e": 0.61}], "trapped_electrons": {"of_the_highest_filled_level": "In with 6 O has 19% (and gains 0.58 e), In with 4 O has 17% (and gains 0.53 e)", "closest_of_those_metals": "In–In at 2.87 Å, against 3.77 in the perfect film"}, "from_the_chosen_site_Å": 2.22, "film's_change": {"furthest_move": "O by 1.17 Å", "move_over_0.5_Å": "3 O and 1 In", "bonds_broken": "2 In–O and 1 Ga–O", "bonds_made": "2 In–O"}, "atoms_within_3.5_Å_xyz": "H 0.00 0.00 0.00; O -0.77 0.07 0.60; O 1.71 -0.91 -0.35; O 0.72 1.42 -1.52; In -1.29 2.08 1.05; In 0.01 -0.54 2.64; Ga 2.07 -0.11 -2.04; In 2.83 0.54 0.71; In -0.45 -2.42 -1.68; In -1.97 -2.19 0.75; O 0.59 -0.96 -2.89; O 0.17 -2.54 1.94; O -0.28 1.56 2.84; O 2.08 -0.23 2.50; In 1.64 -2.83 0.46; Ga 1.30 3.00 -0.67; In -2.76 0.01 -1.87; O 2.09 2.49 0.93; O -2.67 1.96 -0.78", "H's_wavenumbers_cm⁻¹": [3485, 927, 756], "trapped_electrons'_Kohn–Sham_level_eV": {"r²SCAN": -0.4, "HSE06": -1.0, "DD-PBE0": -1.83, "HISS": -1.55, "HSE06, relaxed": -1.11}, "formation_energy_eV": {"r²SCAN": 0.64, "HSE06": 0.34, "DD-PBE0": -0.06, "HISS": -0.03, "HSE06, relaxed": 0.3}, "of_which_the_images'_correction_in_r²SCAN_eV": 0.09, "to_add_for_a_free_energy_eV": {"for its H, against 0.05 bar of H₂": {"100 °C": 0.44}}, "relaxed_at_+1,_in_r²SCAN_at_the_lower_cutoff": {"over_the_form_given_at_+1_eV": 0.0, "film's_furthest_atom_from_its_first_place_Å": 0.43}}], "level_(+1/−1)_from_the_conduction_edge_eV": {"r²SCAN": 0.95, "HSE06": 0.71, "DD-PBE0": 0.32, "HISS": 0.37, "HSE06, relaxed": 0.67}, "that_level_with_each_form_at_−1_eV": {"searched as H⁻ on metal": {"r²SCAN": 1.43, "HSE06": 1.23, "DD-PBE0": 0.82, "HISS": 0.84, "HSE06, relaxed": 1.17}, "searched as a hydroxyl beside two trapped electrons": {"r²SCAN": 0.95, "HSE06": 0.71, "DD-PBE0": 0.32, "HISS": 0.37, "HSE06, relaxed": 0.67}}, "stable_charge_at_the_conduction_edge,_before_any_hop": {"r²SCAN": "+1", "HSE06": "+1", "DD-PBE0": "+1", "HISS": "+1", "HSE06, relaxed": "+1"}, "those_methods_agree_on_it": true, "notes": ["In the first form at −1, the film doesn't go back once the defect is undone, but in r²SCAN stays 0.41 eV over where it began."], "note_on_the_runs": "A run of rough relaxations has up to four, with the time of all and the steps of the longest.", "run_times": ["rough r²SCAN relaxations of a search, in our DFT code, 32 runs (180 to 181 atoms): 74 to 709 s each on 8 vCPUs (AMD EPYC).", "relaxations with a learned potential, and not DFT, 2 runs (181 atoms): 9 s each on one shared H100.", "r²SCAN relaxation and single point, in our DFT code, 5 runs (180 to 181 atoms): 221 to 316 s each on 8 vCPUs (AMD EPYC).", "single points in HSE06, DD-PBE0, HISS, with the search for lower states, in our DFT code, 3 runs (180 to 181 atoms): 38 to 55 s each on one H200.", "HSE06 relaxation and single point, in our DFT code, 3 runs (180 to 181 atoms): 20 to 31 s each on one H200.", "r²SCAN force constants by finite differences, in our DFT code, 3 runs (181 atoms): 331 to 1,200 s each on 8 vCPUs (AMD EPYC, Intel Xeon).", "the molecule H₂ in each method, in our DFT code (2 atoms): 149 s on 8 vCPUs (AMD EPYC).", "rough r²SCAN relaxations of a search, in our DFT code, 25 runs (180 to 181 atoms): 161 to 2,015 s each on 4 vCPUs (AMD EPYC, Intel Xeon).", "single points in HSE06, DD-PBE0, HISS, with the search for lower states, in our DFT code (181 atoms): 52 s on one H100.", "HSE06 relaxation and single point, in our DFT code (181 atoms): 24 s on one H100.", "rough r²SCAN relaxations of a search, in our DFT code (180 atoms): 9 s on one H200.", "r²SCAN relaxation and single point, in our DFT code (180 atoms): 14 s on one H200.", "single points in r²SCAN, HSE06, DD-PBE0, HISS, with the search for lower states, in our DFT code (180 atoms): 132 s on one H200.", "single points in HSE06, with the search for lower states, in our DFT code (180 atoms): 41 s on one H200."]}